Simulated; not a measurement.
{"formula": "Mg2PtO4", "space_group": "Imma", "property": "relaxed structure and formation energy", "method": {"name": "r²SCAN", "program": "our DFT code", "known_error": "On oxides and halides in our tests, it missed measured formation enthalpies by 0.07 eV per atom and volumes by 1% on average. Its competing phases and elements may have used any of our builds. Put on one zero, their energies agreed within 0.13 meV per atom in nine of ten, but about one magnetic run in fifty ended in another state."}, "notes": ["A learned potential took the relaxation's first steps, and DFT finished it. No distortion of lower symmetry was looked for, except any that an order of spins or orbitals brings, so the crystal may be unstable against one.", "The values with spin–orbit coupling rest on a further run, with no atom moved. All the others leave it out. In our tests on six compounds, our DFT code and VASP differed by 0.01 eV per atom on average in the coupling's effect on the formation energy.", "The hull is built from a list of measured and predicted phases of these elements, in the same method. Most of those were relaxed by a learned potential and then loosely by DFT, which in a few left the potential's cell as it was.", "In our tests the cohesive energies of 22 transition metals missed by 0.4 eV per atom on average, and a compound carries its elements' errors in proportion.", "A label such as Mg1 counts that element's sites, in the structure's order.", "The formation energy is relative to hcp Mg, fcc Pt and O₂ molecules.", "The relaxed crystal is itself among the listed phases, one from the Materials Project.", "In our tests on compounds of Rh, Ir, Pd, Pt or Au with oxygen or a halogen, the gap in r²SCAN was typically 30 to 50% narrower than HSE06's, which may itself be too wide."], "values": {"formation_energy_eV_per_atom": -1.998, "energy_above_hull_meV_per_atom": 11, "cohesive_energy_eV_per_atom": 4.92, "band_gap_eV": 1.54, "gap_is_direct": false, "least_direct_gap_eV": 1.59, "density_g_per_cm3": 6.6, "volume_Å3_per_atom": 11.06, "magnetic_order": "none", "formation_energy_with_spin_orbit_eV_per_atom": -2.012, "band_gap_with_spin_orbit_eV": 1.6, "least_direct_gap_with_spin_orbit_eV": 1.64, "dimensions_of_bonding": 3, "is_polar": false, "nearest_neighbours_Å": {"Mg–O": 1.94, "Pt–O": 2.03}, "neighbours": {"Mg1": "6 O (4 at 2.05 and 2 at 2.12 Å) [MgO₆ octahedron, angles 84 to 96°]", "Mg2": "4 O (2 at 1.94 and 2 at 2.04 Å) [MgO₄ tetrahedron, angles 106 to 117°]", "Pt": "6 O at 2.03 Å [PtO₆ octahedron, angles 82 to 98°]", "O1": "3 Mg (1 at 1.94 and 2 at 2.05 Å) and 1 Pt at 2.03 Å", "O2": "2 Pt at 2.03 Å and 2 Mg at 2.04 and 2.12 Å"}, "shortest_distances_of_other_pairs_Å": {"Mg–Mg": 2.97, "Mg–Pt": 3.01, "Pt–Pt": 3.06}, "lowest_mixture_of_other_formulas": [{"formula": "Mg6PtO8", "space_group": "Fm-3m", "share_of_atoms": 0.714, "formation_energy_eV_per_atom": -2.526, "structure_is_from": "our own calculations"}, {"formula": "PtO2", "space_group": "Pnnm", "share_of_atoms": 0.286, "formation_energy_eV_per_atom": -0.625, "structure_is_from": "the Materials Project"}], "energy_above_that_mixture_meV_per_atom": -15}, "structure": {"cell": {"a": 5.935, "b": 6.128, "c": 8.518}, "sites": [["Mg", "4c", 0.25, 0.25, 0.25], ["Mg", "4e", 0, 0.25, 0.6426], ["Pt", "4a", 0, 0, 0], ["O", "8h", 0, 0.0203, 0.238], ["O", "8i", 0.2254, 0.25, 0.0021]], "relaxed_in": "r²SCAN", "before_relaxation": {"source": "a calculated one from the Materials Project", "space_group": "Imma", "cell": {"a": 5.932, "b": 6.136, "c": 8.531}, "sites": [["Mg", "4c", 0.25, 0.25, 0.25], ["Mg", "4e", 0, 0.25, 0.6427], ["Pt", "4a", 0, 0, 0], ["O", "8h", 0, 0.0204, 0.2382], ["O", "8i", 0.2262, 0.25, 0.0022]]}}, "notes_on_the_results": {"notes": ["Through its 6 O, Mg1 shares edges with 2 Mg and 4 Pt, and corners with 6 Mg (Mg–O–Mg 123 to 124°). Through its 4 O, Mg2 shares corners with 6 Mg (Mg–O–Mg 123 to 124°) and 6 Pt. Through its 6 O, Pt shares edges with 4 Mg and 2 Pt, and corners with 6 Mg.", "The crystal lies 11 meV per atom above another structure of this formula, one built by analogy with a form of Mg₂TiO₄, in space group C2. That structure has a formation energy of −2.009 eV per atom and 11.1 Å³ per atom, and is listed with 56 atoms in its primitive cell. On its own mesh of k-points, that structure's gap is 2.1 eV in r²SCAN.", "No moments survive from a start with parallel spins.", "The band gap is indirect, from the zone-boundary point k = (0, 0, 1) to a point near k = (0.51, 0.43, 0). The least direct gap lies at the zone-boundary point k = (0, 0, 1). Here k is in the reciprocal axes of the conventional cell."]}, "run_times": {"relaxation_and_ground_state": ["The learned potential PET-MAD, first guess at the structure, which DFT may not use (14 atoms): 11 s on 4 vCPUs (Intel Xeon).", "Our DFT code, r²SCAN single point, 3 runs (14 atoms): from 7 s (48 k-points) to 14 s (288 k-points) on 4 vCPUs (AMD EPYC), summing to 32 s.", "Our DFT code, r²SCAN relaxation (14 atoms, 4×4×4 k-mesh, 5 steps): 5 s on 4 vCPUs (AMD EPYC 9R45).", "Our DFT code, r²SCAN single point with band energies, 3 runs (14 atoms, 4×4×4 k-mesh): from 10 s (bands at 28 k-points) to 20 s (bands at 92 k-points) on 4 vCPUs (AMD EPYC), summing to 46 s.", "Our DFT code, r²SCAN+SOC single point with band energies (14 atoms, 48 k-points, bands at 11 k-points): 5 s on 16 vCPUs (AMD EPYC).", "Together these used 7.6 vCPU-minutes."]}}